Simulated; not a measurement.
{"formula": "Ba3V2O8", "space_group": "R-3m", "property": "the gap in a hybrid whose exact exchange follows the crystal's screening at every distance", "method": {"name": "a range-separated dielectric-dependent hybrid, starting from the crystal as relaxed in r²SCAN", "program": "dft", "run_in": "DD-RSH-CAM with spin–orbit coupling", "in_general": "DD-RSH-CAM (Chen et al., 2018, Phys. Rev. Materials 2, 073803) has full exact exchange at short range, and at long range a share 1/ε∞, by r²SCAN. Elements beyond Ni bring spin–orbit coupling, except beside some lanthanides. Zero-point motion is omitted. On 37 semiconductors without O or Cu, at measured cells, its mean error was 0.16 eV, and plain HSE06's 0.22. Many oxides' gaps are 0.5 to 1 eV too wide. The DFT code gives the permittivity, the screening and the levels. Our own scripts fit the range, and find the band edges, taking levels between the k-mesh's points from a like hybrid of shorter range.", "caveats": ["Where a band edge is made of d levels whose shell isn't full, DD-RSH-CAM's gap can be far too wide: by 1 to 3 eV in the monoxides from MnO to NiO (Liu et al., 2020, J. Phys.: Condens. Matter 32, 015502). In our tests it is 0.7 eV too wide in TiO₂, whose shell is empty, and in LiCoO₂, whose cobalt has no moment, it is 6.5 eV where HSE06 gives 4.2."]}, "notes": ["The DFT code calculated the crystal as relaxed in r²SCAN, with no atom moved, and made its orbitals self-consistent in the dielectric-dependent hybrid DD-RSH-CAM. Here its share of exact exchange falls from 100% at short range to 27.2% at long range, and the rest is PBE's. The share is half way down when two electrons are 0.35 Å apart.", "Where a band edge is made of d levels whose shell isn't full, DD-RSH-CAM's gap can be far too wide: by 1 to 3 eV in the monoxides from MnO to NiO (Liu et al., 2020, J. Phys.: Condens. Matter 32, 015502). In our tests it is 0.7 eV too wide in TiO₂, whose shell is empty, and in LiCoO₂, whose cobalt has no moment, it is 6.5 eV where HSE06 gives 4.2."], "structure": {"cell": {"a": 5.79, "c": 21.344}, "sites": [["Ba", "3a", 0, 0, 0], ["Ba", "6c", 0, 0, 0.2051], ["V", "6c", 0, 0, 0.4072], ["O", "6c", 0, 0, 0.3276], ["O", "18h", 0.161, 0.839, 0.5657]], "relaxed_in": "r²SCAN", "starting_structure": "a measured one from the Crystallography Open Database"}, "values": {"band_gap_by_DD-RSH-CAM_in_eV": 7.21, "excess_of_the_least_direct_gap_over_the_band_gap_by_DD-RSH-CAM_in_eV": 0.17, "electronic_permittivity_by_r²SCAN": 3.68, "inverse_range_of_the_screening_in_Å⁻¹": 1.38}, "notes_on_the_results": {"notes": ["The share at long range is the inverse of the electronic permittivity, which by perturbation theory in r²SCAN is 3.68, the mean of the principal values 3.67, 3.67 and 3.71.", "The inverse range, μ = 1.38 Å⁻¹, is fitted to the screening, as calculated at 848 wavevectors in the random-phase approximation on r²SCAN's bands.", "Band gap in DD-RSH-CAM, with spin–orbit coupling: 7.21 eV, indirect, from the zone-boundary point k = (0, 0, 1.5) to the zone-boundary point k = (0.5, 0, 0.5). The least direct gap is 7.38 eV, at the zone-boundary point k = (0.5, 0, 0.5). Without the coupling the band gap is 7.22 eV. Here k is in the reciprocal axes of the conventional cell."]}, "run_times": {"this_calculation": ["r²SCAN DFPT permittivity and Born charges with their ground state (13 atoms, 4×4×4 k-mesh, further k-points of its own for the field's response): 6 s on 16 vCPUs (AMD EPYC).", "RPA@r²SCAN dielectric matrix at one q-point with its ground state (13 atoms, 4 k-points, 862 empty bands, 150 eV screening cutoff): 9 s on 16 vCPUs (AMD EPYC).", "DD-RSH-CAM single point (13 atoms, 25 k-points): 22 s on 16 vCPUs (AMD EPYC).", "DD-RSH-CAM's screened stand-in single point with band energies (13 atoms, 25 k-points, bands at 4 k-points): 40 s on 16 vCPUs (Intel Xeon).", "r²SCAN+SOC single point with band energies (13 atoms, 36 k-points, with a search for the band edges over many further k-points): 3 s on one H100 GPU.", "DD-RSH-CAM+SOC single point (13 atoms, 25 k-points): 2.6 min on 16 vCPUs (Intel Xeon).", "DD-RSH-CAM's screened stand-in+SOC single point with band energies (13 atoms, 25 k-points, bands at 2 k-points): 98 s on 16 vCPUs (AMD EPYC).", "Together these used 89 vCPU-minutes and 3 s of an H100."]}}